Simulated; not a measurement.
{"formula": "C6H12Cl2GeSe2", "space_group": "Cmc2_1", "property": "electric field gradients and quadrupole couplings", "method": {"name": "r²SCAN+rVV10", "program": "dft", "known_error": "In our tests on 74 crystals, 83 quadrupole couplings of various elements lay typically 10% from the measured ones, and within 25% four times in five, though small ones can be far off."}, "notes": ["The gradients are for atoms at rest. Vzz is the tensor's principal value of largest size. A coupling is the size of eQVzz/h, for the isotope's tabulated quadrupole moment Q (Stone, IAEA, INDC(NDS)-0833, 2021). A site's number counts its element's sites in the structure's order.", "Our tests had no ²H. Where water or a CH₃, NH₃ or NH₄ group turns, a measured coupling is an average, and can be far smaller.", "The remaining notes are on the crystal's structure and ground state.", "The gap in r²SCAN+rVV10 is typically 20 to 30% too narrow, by our tests."], "caution": "Some of these results are doubtful; see the notes after them.", "values": {"sites": {"Ge": {"Vzz_1e21_V_per_m2": -6.77, "asymmetry": 0.69, "isotope": "73Ge", "quadrupole_coupling_size_MHz": 32.1, "highest_NQR_line_MHz": 5.13}, "C1": {"Vzz_1e21_V_per_m2": -0.74, "asymmetry": 0.85}, "C2": {"Vzz_1e21_V_per_m2": -0.87, "asymmetry": 0.84}, "C3": {"Vzz_1e21_V_per_m2": 2.78, "asymmetry": 0.19}, "C4": {"Vzz_1e21_V_per_m2": 2.89, "asymmetry": 0.28}, "H1": {"Vzz_1e21_V_per_m2": 2.6, "asymmetry": 0.03, "isotope": "2H", "quadrupole_coupling_size_MHz": 0.179, "highest_NQR_line_MHz": 0.136}, "H2": {"Vzz_1e21_V_per_m2": 2.69, "asymmetry": 0.03, "isotope": "2H", "quadrupole_coupling_size_MHz": 0.186, "highest_NQR_line_MHz": 0.141}, "H3": {"Vzz_1e21_V_per_m2": 2.6, "asymmetry": 0.04, "isotope": "2H", "quadrupole_coupling_size_MHz": 0.18, "highest_NQR_line_MHz": 0.137}, "H4": {"Vzz_1e21_V_per_m2": 2.71, "asymmetry": 0.05, "isotope": "2H", "quadrupole_coupling_size_MHz": 0.187, "highest_NQR_line_MHz": 0.143}, "H5": {"Vzz_1e21_V_per_m2": 2.75, "asymmetry": 0.02, "isotope": "2H", "quadrupole_coupling_size_MHz": 0.19, "highest_NQR_line_MHz": 0.143}, "H6": {"Vzz_1e21_V_per_m2": 2.73, "asymmetry": 0.03, "isotope": "2H", "quadrupole_coupling_size_MHz": 0.189, "highest_NQR_line_MHz": 0.143}, "H7": {"Vzz_1e21_V_per_m2": 2.7, "asymmetry": 0.03, "isotope": "2H", "quadrupole_coupling_size_MHz": 0.186, "highest_NQR_line_MHz": 0.141}, "H8": {"Vzz_1e21_V_per_m2": 2.71, "asymmetry": 0.03, "isotope": "2H", "quadrupole_coupling_size_MHz": 0.188, "highest_NQR_line_MHz": 0.142}, "Se": {"Vzz_1e21_V_per_m2": -44.4, "asymmetry": 0.63}, "Cl1": {"Vzz_1e21_V_per_m2": 14.8, "asymmetry": 0.07, "Vzz_axis": "towards a neighbouring Ge", "isotope": "35Cl", "quadrupole_coupling_size_MHz": 29.3, "highest_NQR_line_MHz": 14.7}, "Cl2": {"Vzz_1e21_V_per_m2": 14.7, "asymmetry": 0.04, "Vzz_axis": "towards a neighbouring Ge", "isotope": "35Cl", "quadrupole_coupling_size_MHz": 29.1, "highest_NQR_line_MHz": 14.5}}}, "structure": {"cell": {"a": 8.985, "b": 11.466, "c": 10.561}, "sites": [["Ge", "4a", 0, 0.0764, -0.003], ["C", "4a", 0, 0.2236, 0.5844], ["C", "4a", 0, 0.4255, 0.2939], ["C", "8b", 0.1446, 0.3796, 0.3491], ["C", "8b", 0.1447, 0.2846, 0.6169], ["H", "4a", 0, 0.1423, 0.6398], ["H", "4a", 0, 0.1959, 0.4852], ["H", "4a", 0, 0.4017, 0.1932], ["H", "4a", 0, 0.4791, 0.7974], ["H", "8b", 0.1504, 0.2845, 0.3481], ["H", "8b", 0.1475, 0.3112, 0.716], ["H", "8b", 0.2394, 0.2274, 0.5983], ["H", "8b", 0.2389, 0.413, 0.2948], ["Se", "8b", 0.1866, 0.4297, 0.5239], ["Cl", "4a", 0, 0.0931, 0.2169], ["Cl", "4a", 0, 0.2727, 0.9522]], "relaxed_in": "r²SCAN+rVV10", "starting_structure": "a measured one from the Crystallography Open Database"}, "ground_state": {"method": "r²SCAN+rVV10", "program": "dft", "energy_above_hull_meV_per_atom": 98, "magnetic_order": "none"}, "notes_on_the_results": {"notes": ["By Löwdin's projections, Cl1's p orbital along the axis of Vzz holds 1.62 electrons, and the two across it 1.93 each on average; Cl2's p orbital along the axis of Vzz holds 1.61 electrons, and the two across it 1.92 each on average. These counts move charge from anions to cations, so they compare only between sites with like neighbours, and to about 0.03 electron. In our tests such counts followed large changes of a gradient, but not always those of about 10%.", "Where the asymmetry is near 1, Vzz's sign and axis say little."]}, "run_times": {"this_property": ["r²SCAN+rVV10 single point with electric field gradients (46 atoms, 96 k-points): 21 s on 16 vCPUs (AMD EPYC).", "r²SCAN+rVV10 single point (46 atoms, 96 k-points): 32 s on 16 vCPUs (AMD EPYC).", "Together these used 14 vCPU-minutes."]}}